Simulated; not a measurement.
{"formula": "Mo3S4", "space_group": "P-1", "property": "magnetic ground state among collinear orders", "method": {"name": "r²SCAN", "program": "dft", "known_error": "On metals with no moment on V to Ni or in an f shell in our tests, it told rightly whether a magnet has a net moment or is an antiferromagnet in 4 of 7, gave moments to 7 of 18 that have no magnetic order, and made weak magnets' moments several times too large."}, "notes": ["The moments are spins alone, and a site's is that within a sphere whose radius is about 0.4 of its atom's shortest bond.", "A label such as Mo1 counts that element's sites, in the structure's order.", "The measured crystal that matches it was made under high pressure, and may be only metastable at normal pressure.", "A real form can lie above another if it is made at high pressure or temperature. DFT can also misrank two forms, as r²SCAN puts rutile above anatase, and hcp Co above bcc."], "caution": "Some of these results are doubtful; see the notes after them.", "structure": {"cell": {"a": 6.394, "b": 6.652, "c": 6.832, "alpha": 104.17, "beta": 117.54, "gamma": 103.95}, "sites": [["Mo", "2i", 0.0156, 0.0137, 0.3075], ["Mo", "2i", 0.2875, 0.5017, 0.0057], ["Mo", "2i", 0.4429, 0.9815, 0.6766], ["S", "2i", 0.0115, 0.7051, 0.4301], ["S", "2i", 0.0579, 0.7689, 0.9769], ["S", "2i", 0.4475, 0.2143, 0.0324], ["S", "2i", 0.4623, 0.2789, 0.5465]], "relaxed_in": "r²SCAN", "starting_structure": "a measured one from the Crystallography Open Database"}, "values": {"magnetic_order": "antiferromagnetic", "kind_of_order_is_decided_in_this_method": true, "net_moment_μB_per_formula_unit": 0.0, "site_moments_μB": {"Mo1": [0.06, -0.06], "Mo2": [0.28, -0.28]}, "list_of_orders": [{"order": "spins opposed in none of the Mo2–Mo2 pairs at 2.78 Å, none at 3.62 Å, none at 6.00 Å and all at 6.57 Å", "energy_meV_per_magnetic_atom": -6.0}, {"order": "the ground state's order (spins opposed in none of the Mo2–Mo2 pairs at 2.78 Å, all at 3.62 Å, all at 6.00 Å and all at 6.57 Å)", "energy_meV_per_magnetic_atom": -5.5}, {"order": "spins opposed in none of the Mo2–Mo2 pairs at 2.78 Å, all at 3.62 Å, none at 6.00 Å and none at 6.57 Å", "energy_meV_per_magnetic_atom": -4.5}, {"order": "spins opposed in none of the Mo2–Mo2 pairs at 2.78 Å, none at 3.62 Å, all at 6.00 Å and none at 6.57 Å", "energy_meV_per_magnetic_atom": -4.5}, {"order": "parallel spins", "energy_meV_per_magnetic_atom": 0}, {"order": "spins opposed in all of the Mo2–Mo2 pairs at 2.78 Å, none at 3.62 Å, none at 6.00 Å and none at 6.57 Å", "energy_meV_per_magnetic_atom": 16.7}]}, "ground_state": {"method": "r²SCAN", "program": "dft", "energy_above_hull_meV_per_atom": 74}, "notes_on_the_results": {"notes": ["By their coarse meshes of k-points, the list's energies can be several meV off.", "Another structure of this formula, a measured one (COD 1539033) in space group R-3, lies 23 meV per atom below the crystal.", "Spins are parallel out to 2.76 Å, and opposed in all of the Mo2–Mo2 pairs at 3.64 Å. The spins form (−1 1 1) layers 1.8 to 2.3 Å apart, two up and two down. DFT often gives a metal weak moments that the real one lacks, so this one's may not be real.", "This is the lowest state found from 18 collinear starts. The list's distances and energies, per magnetic atom, are from rougher runs with fewer k-points, on the structure relaxed from parallel spins. With the two compared states relaxed and with the full k-points, this state lies 4.7 meV per magnetic atom below parallel spins. The order that is lowest in the list has no final run to set against this one, so the pattern of the opposed spins is in doubt. The list leaves out further states, from −1.0 up. The atoms that count as magnetic here are 1/3 of the Mo."]}}